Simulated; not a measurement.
{"series": "Mg in place of B at the dislocations of BAs", "what_changes": "the dislocation", "about": "These values are gathered from the members' own records, and the series may have further members that aren't given here. A pair of members is compared in the methods that have both. The methods disagree on it if two put it in opposite orders, each by more than any stated margin, and it's otherwise too close to tell if one is within that margin. Signs are counted likewise. A percentage is null where the mean size is within the margin. Agreement between methods doesn't show that they're right.", "quantities": [{"quantity": "the binding energy at the best place found, with the Fermi level at mid-gap unless a note says otherwise, in eV (positive for attraction)", "methods_and_checks": ["Plane-wave PAW DFT, on periodic arrays of dislocations 1 to 4 nm apart. r²SCAN relaxed the structures, and the other methods are single points. This kind of calculation missed its small check against measurements. In Si, r²SCAN binds neutral O 44% and neutral B 90% more strongly than measured, and neutral Au 53% more weakly, though measurements average over sites. A weaker check of sites, mostly against images of nitride alloys, passed with 9 of 10: in eight cases in GaN, AlN and diamond (four from one experiment) r²SCAN puts the solute on the observed side of the core, as its size alone would, and in GaN it picks the dislocation that gathers more Al, but not the one that gathers more Mg. Binding energies in other hosts, and the charge levels, are unchecked."], "members": [{"member": "90° Shockley partial (As core; double period)", "note": "Its charge is −1 at the core and −1 in the perfect crystal. Its Fermi level is 15% of the way up the gap. Its record lists doubts.", "r²SCAN": 2.3, "HSE06": 2.35, "dielectric-dependent r²SCAN hybrid": 2.36}, {"member": "90° Shockley partial (B core; double period)", "note": "Its charge is −1 at the core and −1 in the perfect crystal. In r²SCAN the clean cell would itself take up charge at that Fermi level, so the neutral line isn't the true reference there. Its record lists other doubts."}, {"member": "30° Shockley partial (As core)", "note": "Its charge is −1 at the core and −1 in the perfect crystal. In r²SCAN the clean cell would itself take up charge at that Fermi level, so the neutral line isn't the true reference there. Its record lists other doubts.", "r²SCAN": 1.61, "HSE06": 1.64, "dielectric-dependent r²SCAN hybrid": 1.64}, {"member": "30° Shockley partial (B core)", "note": "Its charge is −1 at the core and −1 in the perfect crystal. In r²SCAN the clean cell would itself take up charge at that Fermi level, so the neutral line isn't the true reference there. Its record lists other doubts.", "r²SCAN": 1.03, "HSE06": 1.04, "dielectric-dependent r²SCAN hybrid": 1.05}]}]}